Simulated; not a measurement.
{"formula": "LuSnSbO6", "space_group": "P312", "property": "band gap", "method": {"name": "HSE06, without phonons or spin–orbit coupling, but for the values that name the coupling", "program": "dft", "known_error": "In our tests on crystals other than halides to which it gave 4 to 6 eV, HSE06 missed 14 measured band gaps by 0.4 eV on average, nearly always too narrow, and 28 edges of absorption by as much, either way."}, "notes": ["HSE06's band edges were sought on its k-mesh, at points where the ground state's bands lie at or near their edges, and where its own levels pointed to a narrower gap. So a place that symmetry doesn't fix is usually taken from those bands, and is only rough.", "The change that spin–orbit coupling makes to the gap is from HSE06 made self-consistent with it.", "Coordinates of k are in the reciprocal axes of the conventional cell."], "values": {"band_gap_eV": 4.74, "gap_type": "indirect", "valence_top_at": "near k = (0.25, 0, 0)", "conduction_bottom_at": "Γ", "least_direct_gap_eV": 4.81, "least_direct_gap_at": "Γ", "band_gap_with_spin_orbit_eV": 4.75, "least_direct_gap_with_spin_orbit_eV": 4.81}, "structure": {"cell": {"a": 5.273, "c": 4.751}, "sites": [["Lu", "1a", 0, 0, 0], ["Sn", "1d", "1/3", "2/3", 0.5], ["Sb", "1f", "2/3", "1/3", 0.5], ["O", "6l", 0.3575, 0.0105, 0.2706]], "relaxed_in": "r²SCAN", "starting_structure": "a calculated one, made by putting other elements into a structure from the Materials Project or the Crystallography Open Database and relaxing it with the learned potential PET-OMat"}, "ground_state": {"method": "r²SCAN", "program": "dft", "energy_above_hull_meV_per_atom": 31, "band_gap_eV": 3.6, "band_gap_with_spin_orbit_eV": 3.57, "magnetic_order": "none"}, "run_times": {"this_property": ["HSE06 single point with band energies, 2 runs (9 atoms, 4×4×4 k-mesh): 10 s (bands at 1 k-point) and 13 s (bands at 3 k-points) on 16 vCPUs (AMD EPYC).", "HSE06+SOC single point with band energies (9 atoms, 4×4×4 k-mesh, bands at 1 k-point): 96 s on 16 vCPUs (AMD EPYC).", "Together these used 32 vCPU-minutes."]}}